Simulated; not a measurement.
{"formula": "AuSn6Se3S2", "space_group": "C2/m", "property": "orbital make-up of the electronic states", "method": {"name": "r²SCAN+rVV10, with Löwdin's projections of the states", "program": "our DFT code", "known_error": "In our tests on 61 crystals, our DFT code and VASP agreed within 0.05 eV on a centre and 1 point on a share nine times in ten, but another choice of orbitals often changes a share by 10 to 60% of itself, and typically moves a centre by 0.1 eV, or by 0.3 for an early metal's d and 0.7 for a metal's p."}, "notes": ["Our DFT code projects the states on free atoms' orbitals, made orthogonal by Löwdin's method, and our own script averages over energy, so counts and shares are approximate.", "A shell's centre is the mean energy of the middle 80% of its filled states, over all its element's atoms, and its marks are the means around their 10% and 90% points. Its count includes its share of the bonds, so a formally empty shell has one too.", "Energies are from the Fermi level, and states are counted down to −12 eV, or −17 for Sn 5s, Sn 5p, Se 4p and S 3p. A shell may have gaps between its marks, so its centre is a mean and needn't be a level. Weight in a distant band can pull a mark far out, and the centre too.", "Densities of states are of both spins, and are converged to about 5%, except beside narrow peaks and in dips. Those at the Fermi level are averaged over about 0.1 eV, so beside a steep edge they take in its tail.", "The rest of the states lies in shells that aren't named, such as most elements' outer s, or in no orbital, as between the atoms. Most metals' empty p shells aren't projected on, so their neighbours' counts and shares take in part of that weight.", "These states are calculated without spin–orbit coupling, which would split Au 5d, Se 4p and Sn 5p."], "values": {"filled_shells": {"Au 5d": {"electrons_per_atom": 9.6, "centre_eV": -5.37, "lower_mark_eV": -6.6, "upper_mark_eV": -4.2}, "Sn 5s": {"electrons_per_atom": 1.8, "centre_eV": -6.58, "lower_mark_eV": -9.7, "upper_mark_eV": -1.4}, "Sn 5p": {"electrons_per_atom": 1.9, "centre_eV": null, "lower_mark_eV": null, "upper_mark_eV": -0.9}, "Se 4p": {"electrons_per_atom": 4.4, "centre_eV": -3.77, "lower_mark_eV": -7.2, "upper_mark_eV": -1.7}, "S 3p": {"electrons_per_atom": 4.6, "centre_eV": -4.02, "lower_mark_eV": -7.4, "upper_mark_eV": -1.8}}, "states_at_the_fermi_level_per_eV_per_atom": 0.29, "mean_states_per_eV_per_atom_in_ranges_from_the_fermi_level": {"−1.5 to 0 eV": 0.3, "−0.3 to 0 eV": 0.23, "0 to 0.3 eV": 0.35, "0 to 1.5 eV": 0.36}, "shares_at_the_fermi_level_percent": {"Sn 5p": 61, "Se 4p": 13, "Sn 5s": 10, "S 3p": 6, "Au 5d": 1, "the rest": 10}, "states_at_the_fermi_level_per_eV_per_atom_of_its_element": {"Au 5d": 0.032, "Sn 5s": 0.055, "Sn 5p": 0.35, "Se 4p": 0.14, "S 3p": 0.11}}, "structure": {"cell": {"a": 7.126, "b": 12.352, "c": 7.112, "beta": 108.93}, "sites": [["Au", "2a", 0, 0, 0], ["Sn", "4i", 0.244, 0, 0.7605], ["Sn", "8j", 0.2394, 0.1628, 0.2321], ["Se", "2d", 0, 0.5, 0.5], ["Se", "4h", 0, 0.1747, 0.5], ["S", "4g", 0, 0.3358, 0]], "relaxed_in": "r²SCAN+rVV10", "starting_structure": "a calculated one from the Alexandria database"}, "ground_state": {"method": "r²SCAN+rVV10", "program": "our DFT code", "energy_above_hull_meV_per_atom": 79, "magnetic_order": "none"}, "notes_on_the_results": {"notes": ["Part of Sn 5p lies far down, among the s bands, which pull its lower mark down to −12.1 eV, and can pull its centre too, which comes out at −4.52 eV, so neither is given as a value.", "Within 1.5 eV of the Fermi level the density of states, per eV and atom and averaged over about 0.1 eV, is highest (0.53) at the upper end of that range. Within 1.5 eV of the Fermi level it is lowest (0.14) at +1.15 eV."]}, "run_times": {"this_property": ["Our DFT code, r²SCAN+rVV10 single point with density of states (12 atoms, 6×6×6 k-mesh, 1,210-point k-mesh for the density of states): 49 s on 16 vCPUs (AMD EPYC)."]}}